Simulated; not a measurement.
{"formula": "WPd2Au", "space_group": "R-3m", "property": "orbital make-up of the electronic states", "method": {"name": "r²SCAN, with Löwdin's projections of the states", "program": "our DFT code", "known_error": "In our tests on 61 crystals, our DFT code and VASP agreed within 0.05 eV on a centre and 1 point on a share nine times in ten, but another choice of orbitals often changes a share by 10 to 60% of itself, and typically moves a centre by 0.1 eV, or by 0.3 for an early metal's d and 0.7 for a metal's p."}, "notes": ["Our DFT code projects the states on free atoms' orbitals, made orthogonal by Löwdin's method, and our own script averages over energy, so counts and shares are approximate.", "A shell's centre is the mean energy of the middle 80% of its filled states, over all its element's atoms, and its marks are the means around their 10% and 90% points. Its count includes its share of the bonds, so a formally empty shell has one too.", "Energies are from the Fermi level, and states are counted down to −12 eV, or −17 for W 5d. A shell may have gaps between its marks, so its centre is a mean and needn't be a level. Weight in a distant band can pull a mark far out, and the centre too.", "Densities of states are of both spins, and are converged to about 5%, except beside narrow peaks and in dips. Those at the Fermi level are averaged over about 0.1 eV, so beside a steep edge they take in its tail.", "The rest of the states lies in shells that aren't named, such as most elements' outer s, or in no orbital, as between the atoms. Most metals' empty p shells aren't projected on, so their neighbours' counts and shares take in part of that weight.", "These states are calculated without spin–orbit coupling, which would split Au 5d and W 5d."], "values": {"filled_shells": {"W 5d": {"electrons_per_atom": 4.8, "centre_eV": -2.97, "lower_mark_eV": -5.5, "upper_mark_eV": -0.5}, "Pd 4d": {"electrons_per_atom": 9.2, "centre_eV": -3.19, "lower_mark_eV": -5.3, "upper_mark_eV": -1.2}, "Au 5d": {"electrons_per_atom": 9.7, "centre_eV": -4.44, "lower_mark_eV": -6.4, "upper_mark_eV": -2.1}}, "states_at_the_fermi_level_per_eV_per_atom": 0.9, "mean_states_per_eV_per_atom_in_ranges_from_the_fermi_level": {"−1.5 to 0 eV": 0.78, "−0.3 to 0 eV": 0.73, "0 to 0.3 eV": 0.68, "0 to 1.5 eV": 0.57}, "shares_at_the_fermi_level_percent": {"Pd 4d": 42, "W 5d": 40, "Au 5d": 4, "the rest": 14}, "states_at_the_fermi_level_per_eV_per_atom_of_its_element": {"W 5d": 1.46, "Pd 4d": 0.76, "Au 5d": 0.13}}, "structure": {"cell": {"a": 2.805, "c": 27.687}, "sites": [["W", "3a", 0, 0, 0], ["Pd", "6c", 0, 0, 0.2539], ["Au", "3b", 0, 0, 0.5]], "relaxed_in": "r²SCAN", "starting_structure": "a calculated one from the Alexandria database"}, "ground_state": {"method": "r²SCAN", "program": "our DFT code", "energy_above_hull_meV_per_atom": 88, "magnetic_order": "none"}, "notes_on_the_results": {"notes": ["Within 1.5 eV of the Fermi level the density of states, per eV and atom and averaged over about 0.1 eV, is highest (0.98) at −1.45 eV. Within 1.5 eV of the Fermi level it is lowest (0.46) at +1.05 eV."]}, "run_times": {"this_property": ["Our DFT code, r²SCAN single point with density of states (4 atoms, 15×15×15 k-mesh, 27×27×27 k-mesh for the density of states): 48 s on 16 vCPUs (Intel Xeon)."]}}